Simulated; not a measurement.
{"formula": "Sr2CeCu2S5", "space_group": "C2/m", "property": "electric field gradients and quadrupole couplings", "method": {"name": "r²SCAN", "program": "dft", "known_error": "In our tests on 74 crystals, 83 quadrupole couplings of various elements lay typically 10% from the measured ones, and within 25% four times in five, though small ones can be far off."}, "notes": ["The gradients are for atoms at rest. Vzz is the tensor's principal value of largest size. A coupling is the size of eQVzz/h, for the isotope's tabulated quadrupole moment Q (Stone, IAEA, INDC(NDS)-0833, 2021). A site's number counts its element's sites in the structure's order.", "Spin–orbit coupling is left out, which can move the gradients at and beside Ce. In our tests it moved some heavy elements' by next to nothing, and Bi's in Bi₂Se₃ by over half.", "The remaining notes are on the crystal's structure and ground state.", "r²SCAN leaves the 4f electron of trivalent Ce at the Fermi level, which can make an insulator a metal. A partly filled 4f shell has several states in r²SCAN, and a calculation can end in one that is up to 0.1 eV per atom above the lowest.", "r²SCAN puts Cu's and Ag's filled d levels too high, so such a compound's gap is typically 0.6 to 1.1 eV too narrow, and can close."], "caution": "Some of these results are doubtful; see the notes after them.", "values": {"sites": {"Sr": {"Vzz_1e21_V_per_m2": 4.08, "asymmetry": 0.16, "isotope": "87Sr", "quadrupole_coupling_size_MHz": 30.1, "highest_NQR_line_MHz": 5.0}, "Ce": {"Vzz_1e21_V_per_m2": null}, "Cu": {"Vzz_1e21_V_per_m2": 1.74, "asymmetry": 0.22, "Vzz_axis": "towards a neighbouring S", "isotope": "63Cu", "quadrupole_coupling_size_MHz": 9.24, "highest_NQR_line_MHz": 4.65}, "S1": {"Vzz_1e21_V_per_m2": 7.31, "asymmetry": 0.18, "isotope": "33S", "quadrupole_coupling_size_MHz": 12.3, "highest_NQR_line_MHz": 6.17}, "S2": {"Vzz_1e21_V_per_m2": 5.01, "asymmetry": 0.75, "isotope": "33S", "quadrupole_coupling_size_MHz": 8.4, "highest_NQR_line_MHz": 4.58}, "S3": {"Vzz_1e21_V_per_m2": 3.96, "asymmetry": 0.11, "isotope": "33S", "quadrupole_coupling_size_MHz": 6.64, "highest_NQR_line_MHz": 3.33}}}, "structure": {"cell": {"a": 13.052, "b": 3.999, "c": 9.296, "beta": 115.61}, "sites": [["Sr", "4i", 0.1719, 0, 0.6942], ["Ce", "2a", 0, 0, 0], ["Cu", "4i", 0.4417, 0, 0.7014], ["S", "2d", 0, 0.5, 0.5], ["S", "4i", 0.155, 0, 0.3103], ["S", "4i", 0.3842, 0, 0.0744]], "relaxed_in": "r²SCAN", "starting_structure": "a guess, made by putting other elements into another crystal's structure, and relaxing or resizing it with learned potentials"}, "ground_state": {"method": "r²SCAN", "program": "dft", "energy_above_hull_meV_per_atom": 0, "magnetic_order": "none"}, "notes_on_the_results": {"notes": ["In 10²¹ V/m², Vzz comes out as −9.03 (asymmetry 0.92) at Ce. That isn't given as a value, since the f shell may be partly filled, and this calculation can't be relied on for which of its orbitals are filled.", "By Löwdin's projections, Cu's d orbitals hold 9.73 electrons, and dxy + dx²−y² − (dxz + dyz)/2 − dz² is +0.02, with z along the axis of Vzz. These counts move charge from anions to cations, so they compare only between sites with like neighbours, and to about 0.03 electron. A positive imbalance makes Vzz more positive, but uneven p orbitals, which aren't counted, often outweigh it.", "Where the asymmetry is near 1, Vzz's sign and axis say little.", "The remaining notes are on the crystal's structure and ground state.", "Its Ce comes out tetravalent, with no moment, which is doubtful in a compound without N, O, F or Cl: in our tests Ce was trivalent in all 30 such compounds that had a gap and a measured structure, though most of their formulas ask for that. So the real crystal, if it exists, may have moments on Ce, and then a narrower gap or none, whatever the method's usual error."]}, "run_times": {"this_property": ["r²SCAN single point with electric field gradients (10 atoms, 200 k-points): 73 s on 4 vCPUs (Intel Xeon).", "r²SCAN single point (10 atoms, 200 k-points): 96 s on 4 vCPUs (Intel Xeon).", "Together these used 11 vCPU-minutes."]}}